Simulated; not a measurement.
{"material": "amorphous Zn₅₁In₃₁Al₁₈ oxide", "family": "amorphous oxide semiconductors", "design": {"base": "Zn", "second": "In", "second_percent": 31, "third": "Al", "third_percent": 18, "fourth": null, "fourth_percent": 0}, "nominal_atomic_percent": {"Al": 8.02, "In": 13.81, "O": 55.46, "Zn": 22.72}, "method": "One cell of this glass, which learned potentials quenched from the melt and DFT then relaxed. One cell's values scatter about the glass's. Springs kept the hot anions from pairing. So fast a quench leaves more disorder than a real glass has, and the composition may really crystallise or unmix. VASP then calculated the cells in r²SCAN+rVV10 at one k-point, without spin. A cell counts as relaxed if no force is over 0.15 eV/Å. A learned potential proposes how the ions follow a strain or a field, and directions in which it slides are pinned. That can leave one cell's modulus a fifth too high. The moduli are Voigt's averages, an upper bound. Neighbours are counted within 1.32 times the cation's usual distance to its three nearest anions, and their means are over the cations. The mean bond length averages each kind of bond's median. The formation energy is from the elements' crystals and molecules, whose runs had their own cutoff and k-meshes, with no correction. The electrons' responses are plain r²SCAN's. ε∞ is from our DFT code, by perturbation theory on a 3×3×3 mesh, with the cells as VASP had relaxed them. The ions' part of κ is VASP's, with Born charges from a finite field at one k-point. The spectrum is VASP's, of independent electrons on a 3×3×3 mesh, with the empty bands raised by HSE06's shift. Tauc's line is fitted where α is 30,000 to 200,000 per cm, and no gap is given where it ends well below the cells' lowest transitions. The index is at 633 nm, from our DFT code's ε∞, with that spectrum's dispersion.", "check_against_measurements": {"summary": "Against measurements on dense films and bulk glasses of oxides and oxynitrides, this method's mean error, and its root-mean-square error in a change, were: density 1% low and 5% (45 cases); Young's modulus 18% low and 21% (29 cases); index 1% high and 3% (34 cases); dielectric constant κ 3% low and 37% (76 cases); Tauc gap 13% low and 23% (31 cases, and 1 with no value). Over amorphous materials of all sorts, they were 1% high and 2% for 50 bond lengths, and 1% high and 13% for 53 coordination numbers. No formation energy or thermal conductivity was compared. Those cases had ε∞ from VASP's finite field at one k-point, so the index and κ with our DFT code's ε∞ haven't been compared with measurements.", "properties": {"density": {"bar": "met", "least_change_taken_as_resolved": "12%"}, "Young's modulus": {"bar": "missed, with an error in a change of 21% (23% among films), against a bar of 11% and 64% for predicting no change", "least_change_taken_as_resolved": "26%"}, "refractive index": {"bar": "missed, with an error in a change of 4.1% among films, against a bar of 3.5% and 19% for predicting no change", "least_change_taken_as_resolved": "7%"}, "dielectric constant κ": {"bar": "missed, with an error in a change of 37% (45% among films), against a bar of 15% and 90% for predicting no change", "least_change_taken_as_resolved": "57%"}, "mean bond length": {"bar": "missed, with an error in a change of 2.7% among films, against a bar of 2% and 22% for predicting no change", "least_change_taken_as_resolved": "4%"}, "mean coordination number": {"bar": "missed, with an error in a change of 13% (15% among films), against a bar of 10% and 69% for predicting no change", "least_change_taken_as_resolved": "17%"}}}, "atoms_in_the_cell": {"Al": 8, "In": 14, "O": 56, "Zn": 23}, "density_g_per_cm3": 5.711, "youngs_modulus_gpa": 88.545, "mean_coordination": 4.644, "mean_bond_length_angstrom": 2.012, "formation_energy_ev_per_atom": -1.939, "static_dielectric_constant": 13.581, "refractive_index": 2.078, "bulk_modulus_gpa": 94.366, "shear_modulus_gpa": 32.95, "electronic_dielectric_constant": 4.1, "hse06_gap_between_levels_at_gamma_ev": 2.415, "failures": [], "structure_from_the_learned_potential": {"cubic_cell_side_angstrom": 10.742, "positions_angstrom": {"Al": [[2.822, 2.918, 6.749], [6.642, 5.433, 1.681], [4.25, 6.17, 5.314], [3.061, 9.627, 9.001], [2.903, 4.022, 0.274], [1.982, 5.922, 6.779], [8.245, 1.676, 8.994], [0.812, 3.837, 4.692]], "In": [[10.388, 0.999, 6.453], [7.33, 6.805, 7.48], [7.494, 4.448, 9.823], [10.425, 6.233, 8.727], [6.688, 1.158, 4.449], [6.824, 7.296, 4.257], [9.125, 0.695, 1.325], [10.192, 3.606, 0.587], [1.286, 8.78, 6.219], [8.649, 7.867, 0.664], [5.815, 2.115, 1.422], [0.997, 1.541, 9.203], [1.983, 1.719, 1.693], [6.011, 10.033, 9.417]], "O": [[6.248, 4.005, 0.746], [1.908, 4.265, 6.031], [8.45, 0.133, 5.455], [10.328, 2.796, 5.447], [9.866, 1.784, 8.331], [7.892, 5.967, 0.603], [10.624, 9.9, 7.319], [1.331, 4.559, 0.884], [2.436, 6.819, 5.193], [7.208, 0.674, 2.33], [1.655, 5.5, 8.505], [2.363, 7.341, 2.166], [5.422, 6.686, 1.724], [6.155, 5.946, 9.044], [0.217, 1.662, 0.542], [8.885, 5.41, 7.105], [6.166, 8.617, 7.716], [4.601, 9.894, 2.438], [1.797, 10.33, 1.795], [3.834, 8.538, 10.227], [4.867, 7.847, 4.92], [2.502, 10.145, 5.065], [4.215, 0.027, 8.262], [10.099, 6.956, 2.003], [8.308, 2.07, 10.705], [1.709, 1.609, 7.228], [6.109, 5.774, 5.744], [1.656, 2.855, 3.49], [7.711, 2.903, 5.071], [7.809, 8.602, 2.902], [8.226, 7.865, 5.731], [5.577, 10.508, 5.489], [7.369, 5.476, 3.293], [9.595, 4.566, 9.675], [4.232, 5.033, 3.959], [8.832, 7.627, 9.015], [9.568, 9.727, 0.143], [10.725, 5.402, 4.302], [7.775, 0.016, 8.503], [6.676, 8.75, 0.17], [2.767, 8.506, 7.703], [2.56, 2.486, 10.183], [1.721, 10.422, 9.7], [3.831, 6.099, 7.066], [10.041, 0.505, 3.234], [3.672, 3.017, 1.615], [5.616, 2.643, 3.44], [9.323, 3.528, 2.416], [3.749, 5.444, 10.401], [0.162, 8.704, 4.372], [3.786, 2.203, 5.493], [3.987, 3.273, 8.007], [7.357, 3.012, 8.273], [0.435, 6.944, 6.819], [0.848, 7.589, 10.245], [5.431, 1.027, 10.458]], "Zn": [[3.783, 6.161, 2.505], [9.702, 6.486, 5.652], [9.319, 5.413, 2.856], [1.076, 10.276, 3.594], [2.562, 6.841, 9.602], [9.372, 9.467, 8.733], [7.222, 9.862, 6.569], [3.288, 8.983, 1.421], [9.096, 9.494, 4.148], [0.944, 6.428, 1.065], [4.49, 8.091, 6.975], [9.298, 2.298, 3.871], [3.676, 3.117, 3.77], [0.756, 9.421, 0.278], [6.351, 4.215, 4.512], [4.238, 1.858, 9.23], [3.826, 0.471, 6.288], [8.401, 3.611, 6.711], [1.096, 7.068, 3.724], [4.523, 4.988, 8.533], [4.205, 9.554, 4.243], [6.394, 9.591, 1.955], [5.414, 7.138, 10.547]]}}, "structure_relaxed_by_dft": {"cubic_cell_side_angstrom": 10.708, "positions_angstrom": {"Al": [[2.823, 2.905, 6.724], [6.629, 5.397, 1.704], [4.223, 6.147, 5.29], [3.043, 9.608, 8.978], [2.905, 4.024, 0.275], [1.973, 5.899, 6.757], [8.201, 1.665, 8.951], [0.808, 3.823, 4.672]], "In": [[10.342, 0.983, 6.407], [7.293, 6.761, 7.459], [7.479, 4.4, 9.816], [10.38, 6.213, 8.692], [6.658, 1.143, 4.461], [6.789, 7.269, 4.226], [9.095, 0.718, 1.322], [10.184, 3.616, 0.591], [1.274, 8.748, 6.201], [8.614, 7.838, 0.658], [5.795, 2.095, 1.427], [0.978, 1.552, 9.159], [1.984, 1.699, 1.67], [5.992, 9.985, 9.378]], "O": [[6.203, 3.99, 0.755], [1.913, 4.25, 6.002], [8.431, 0.129, 5.439], [10.285, 2.806, 5.449], [9.818, 1.788, 8.277], [7.915, 5.908, 0.647], [10.593, 9.869, 7.303], [1.344, 4.566, 0.91], [2.421, 6.806, 5.173], [7.201, 0.674, 2.339], [1.646, 5.464, 8.48], [2.365, 7.341, 2.147], [5.438, 6.682, 1.755], [6.156, 5.913, 9.041], [0.212, 1.662, 0.534], [8.862, 5.396, 7.082], [6.14, 8.569, 7.704], [4.583, 9.929, 2.417], [1.79, 10.293, 1.794], [3.822, 8.51, 10.189], [4.844, 7.817, 4.883], [2.493, 10.115, 5.057], [4.204, 0.025, 8.236], [10.09, 6.978, 2.011], [8.259, 2.075, 10.66], [1.703, 1.598, 7.187], [6.072, 5.756, 5.742], [1.643, 2.82, 3.479], [7.687, 2.872, 5.08], [7.783, 8.565, 2.879], [8.179, 7.844, 5.712], [5.564, 10.439, 5.474], [7.356, 5.442, 3.314], [9.578, 4.535, 9.627], [4.209, 5.014, 3.936], [8.787, 7.599, 9.005], [9.52, 9.708, 0.15], [10.689, 5.382, 4.278], [7.748, 0.003, 8.468], [6.651, 8.71, 0.169], [2.747, 8.479, 7.687], [2.537, 2.504, 10.135], [1.715, 10.411, 9.686], [3.813, 6.092, 7.046], [10.017, 0.521, 3.229], [3.666, 2.999, 1.601], [5.606, 2.628, 3.439], [9.265, 3.512, 2.388], [3.751, 5.457, 10.384], [0.152, 8.685, 4.365], [3.807, 2.194, 5.481], [3.989, 3.261, 7.982], [7.315, 3.004, 8.237], [0.428, 6.919, 6.801], [0.836, 7.578, 10.18], [5.402, 0.994, 10.443]], "Zn": [[3.768, 6.135, 2.469], [9.666, 6.474, 5.618], [9.292, 5.41, 2.827], [1.071, 10.265, 3.596], [2.558, 6.833, 9.539], [9.351, 9.436, 8.72], [7.223, 9.776, 6.539], [3.291, 8.972, 1.404], [9.063, 9.47, 4.11], [0.95, 6.437, 1.042], [4.469, 8.092, 6.93], [9.246, 2.309, 3.864], [3.665, 3.094, 3.749], [0.738, 9.393, 0.286], [6.328, 4.186, 4.536], [4.226, 1.846, 9.209], [3.814, 0.457, 6.275], [8.436, 3.577, 6.703], [1.082, 7.055, 3.689], [4.537, 4.973, 8.492], [4.182, 9.52, 4.211], [6.373, 9.569, 1.938], [5.386, 7.099, 10.524]]}}, "run_times": ["r²SCAN response to a field in our DFT code, 4 runs (101 atoms): 26 to 33 s each on one H100."]}